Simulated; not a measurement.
{"formula": "RhPt3B2", "space_group": "C2/m", "property": "Bader charges", "method": {"name": "r²SCAN, with Bader's analysis of the density", "program": "our DFT code", "known_error": "In our tests on over 100 crystals, our DFT code's and VASP's mean charges of an element differed by 0.01 e in the median, and by about 0.3 e at most, in perchlorates, where our DFT code's match a calculation with all the electrons."}, "notes": ["Sites are numbered by element in the order of the structure's list, and are given only where an element's atoms differ by 0.05 e or more.", "A Bader charge is not an oxidation state: in a salt it's usually smaller, and in an alloy it also counts how the atoms share the space.", "Our own script averages the atoms' charges, and gives any maximum of the density on a bond between two like atoms of a non-metal or metalloid to those atoms.", "Electrons between the atoms, as in an electride, count as an atom's unless the density has a maximum there.", "The values leave out spin–orbit coupling."], "caution": "The crystal's structure or ground state is in some doubt; see the notes after the results.", "structure": {"cell": {"a": 12.514, "b": 3.336, "c": 8.115, "beta": 115.38}, "sites": [["Rh", "4i", 0.0672, 0, 0.1869], ["Pt", "4i", 0.183, 0, 0.5581], ["Pt", "4i", 0.3049, 0, 0.9275], ["Pt", "4i", 0.4389, 0, 0.3066], ["B", "4i", 0.1136, 0, 0.9], ["B", "4i", 0.3735, 0, 0.6372]], "relaxed_in": "r²SCAN", "starting_structure": "a calculated one from the Alexandria database"}, "values": {"mean_charges_e": {"Rh": -0.08, "Pt": -0.26, "B": 0.43}, "charges_of_unlike_sites_e": {"Pt1": -0.26, "Pt2": -0.33, "Pt3": -0.2}, "mean_basin_volumes_Å3": {"Rh": 14.5, "Pt": 16.8, "B": 5.8}}, "ground_state": {"method": "r²SCAN", "program": "our DFT code", "energy_above_hull_meV_per_atom": 31, "magnetic_order": "none"}, "notes_on_the_results": {"notes": ["The remaining notes are on the crystal's structure and ground state.", "Started from a learned potential's guess instead, DFT relaxes the crystal into another form, with space group C2/m and 12.93 Å³ per atom, which is 16 meV per atom lower, and which the energy above the hull doesn't count.", "Another structure of this formula, one from OQMD in space group Pm, lies 7 meV per atom below the crystal."]}, "run_times": {"this_property": ["Our DFT code, r²SCAN single point with Bader charges (12 atoms, 648 k-points): 14 s on 16 vCPUs (AMD EPYC)."]}}